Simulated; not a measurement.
{"formula": "Rb3K2IrO6", "space_group": "C2/m", "property": "Mössbauer parameters", "of": {"nucleus": "193Ir"}, "method": {"name": "r²SCAN", "program": "dft", "known_error": "These runs use the DFT code's usual PAW data, as the ground state did."}, "notes": ["The hyperfine field rests on the calculated magnetic order, leaves out its orbital and dipolar parts, which can be as large, and isn't given as a value. It has hardly been tested at this nucleus, and may be several times off.", "Spin–orbit coupling is left out, which can move the gradients at and beside Ir. In our tests it moved some heavy elements' by next to nothing, and Bi's in Bi₂Se₃ by over half.", "The gradients are those of the magnetic state, whose order, uneven filling of the orbitals or slight distortion can give a site a gradient or an asymmetry that the structure's symmetry forbids.", "The gradient at Ir depends on how its open d shell is filled, which spin–orbit coupling, left out here, can change. In our tests on four salts of Fe with nearly degenerate d orbitals, the splittings were mostly 1.6 to 3 times too large.", "The remaining notes are on the crystal's structure and ground state.", "Without a U, r²SCAN can turn an insulating oxide or halide with moments into a metal.", "The magnetic orders were compared without spin–orbit coupling, which is strong on Ir, and can change which is lowest.", "r²SCAN can give a metal moments that are too large, or that the real one lacks, and can choose the wrong order."], "values": {"sites": {"Ir": {"isomer_shift_mm_per_s": 1.39, "quadrupole_splitting_mm_per_s": -1.59, "Vzz_1e21_V_per_m2": -10.3, "asymmetry": 0.13, "Vzz_axis": "towards a neighbouring O", "contact_hyperfine_field_T": null}}}, "structure": {"cell": {"a": 6.421, "b": 10.982, "c": 6.429, "beta": 109.86}, "sites": [["Rb", "2a", 0, 0, 0], ["Rb", "4g", 0, 0.3278, 0], ["K", "4h", 0, 0.166, 0.5], ["Ir", "2d", 0, 0.5, 0.5], ["O", "4i", 0.3178, 0, 0.6859], ["O", "8j", 0.1853, 0.3764, 0.6827]], "relaxed_in": "r²SCAN", "starting_structure": "a calculated one from the Alexandria database"}, "ground_state": {"method": "r²SCAN", "program": "dft", "energy_above_hull_meV_per_atom": 0, "magnetic_order": "ferromagnetic"}, "notes_on_the_results": {"notes": ["The parameters are for atoms at rest. Velocities are for the γ ray of 73 keV. The splitting has the sign of eQVzz, for the ground level's tabulated quadrupole moment Q of +751 mb (Stone, IAEA, INDC(NDS)-0833, 2021).", "At Ir the calculation gives a contact hyperfine field of −63.9 T, counted as positive along the crystal's net spin moment.", "By Löwdin's projections in the DFT code, Ir's d orbitals hold 6.47 electrons, and dxy + dx²−y² − (dxz + dyz)/2 − dz² is −0.12, with z along the axis of Vzz. These counts move charge from anions to cations, so they compare only between sites with like neighbours, and to about 0.03 electron. A positive imbalance makes Vzz more positive, but uneven p orbitals, which aren't counted, often outweigh it.", "The isomer shift is against Ir metal, from the density at the nucleus by a straight line that is fitted to the measured shifts of 7 sites. So few sites make the known error itself unsure, and five of them are complex ions, which we calculated in salts of our own choice."]}, "run_times": {"this_property": ["r²SCAN single point with electric field gradients (12 atoms, 864 k-points, spin-polarised): 50 s on 16 vCPUs (Intel Xeon).", "r²SCAN single point with electric field gradients on a coarser k-mesh as a check (12 atoms, 8×8×8 k-mesh, spin-polarised): 76 s on 16 vCPUs (Intel Xeon).", "r²SCAN single point (12 atoms, 8×8×8 k-mesh, spin-polarised): 57 s on 16 vCPUs (AMD EPYC).", "Together these used 49 vCPU-minutes."]}}